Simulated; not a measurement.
{"step": "NiCp(NO)* → Ni(Cp)* + NO*", "covered_by": "H*, 8 in the cell, or 7.6 a nm²", "abbreviations": {"Cp": "cyclopentadienyl, C5H5"}, "face": "δ-Ni₂Si(100)", "about": "Part of a network of reactions for the thermal atomic layer deposition of Ni2Si on itself. The slab was cut from the crystal at rev-vdW-DF2's lattice (a = 5.016, b = 3.715, c = 7.040 Å), and is 6.9 Å thick, with its lowest 44% of atoms held and Ni outermost. In rev-vdW-DF2 it had the lowest surface energy, by only 1 to 3%, of 57 endings of 9 low-index faces that aren't polar, each in its smallest cell, at chemical potentials midway between those of the film's equilibria with its two neighbouring solids. In rev-vdW-DF2's tests of this slab with Cl, CO and an adatom, a finer k-mesh than the energies' moved an energy of adsorption by up to 0.007 eV (0.5%), a wider cell (where the site was the same) by 0.009 eV (0.7%), and more held layers by 0.07 eV (5.0%), where the percentages are of those energies' mean size. The film is taken to be this form of the crystal, though it may grow in another, or be amorphous.", "method": "Plane-wave PAW DFT in our DFT code. rev-vdW-DF2 made the structures and vibrations, from starts that learned potentials proposed, and r²SCAN+rVV10, optB88-vdW and RPBE are single points on those structures. optB88-vdW is close kin to rev-vdW-DF2, so their agreement shows little. RPBE has no dispersion, so it binds large fragments too weakly, to the slab and to each other. A star marks what is adsorbed. Energies are electronic, with no zero-point energy unless they say so. PET-MAD ran with D3 dispersion. The slab is Ni48Si24, with its lowest 32 atoms held, in a cell of 1.05 nm² by 22.5 Å, with a dipole correction. Its k-mesh is 2×2 shifted for structures and 3×3 for energies, which are extrapolated from a Gaussian smearing of 0.2 eV. Each energy had a search for lower electronic states. rev-vdW-DF2's also tested for a magnet, and the other methods have spin only where it found one. In a bond or a structure the slab's atoms are marked (s) and the layer's (l), and z is from the slab's highest atom under the layer alone. Atoms count as bonded within 1.22 times the sum of their covalent radii plus 0.1 Å, and hollows of different stacking aren't told apart. Wavenumbers are with the slab held still, so by the reduced mass the stretch of a bond to one of its atoms is too low, by up to about half where that atom is much the lighter. The layer is held still too, so the stretch of a heavy atom's bond to one of its light atoms can be several times too low. The layer's copies are spectators, and whatever the equation names is added to them. Every structure has that same count, which stay whole on the slab but are arranged anew, and its energy is taken against the layer alone, as its own search arranged it, which needn't be the lowest way. What is added can squeeze the spectators into the rest of a small cell, which can cost more than on a wide face at this coverage. Only a metal atom that is added, bare or in a complex, may bond to spectators, and not if one of its ligands is their like. Any other bond to one counts as another species, and so as another step. Whether such a layer would form, or last at a process's temperature, isn't tested here. Each reactant and product is at its lowest found, in a cell of its own with the whole layer. But NiCp(NO)* was sought by landing the free molecule, so a lower form may lie behind a barrier. A path may pass through such a form, and the values still count from the given one.", "the_layer_alone_in_rev-vdW-DF2": {"copies_by_their_bonds": {"H to 2 Ni": 4, "H to 1 Ni and 1 Si": 4}}, "search": "The learned potential PET-MAD began 18 scans and 40 guesses with the bonds half made, tried tops in 64 further arrangements of the spectators, and refined the lowest. DFT tried 3 of its lowest paths, and a lower one may exist. Moves between sites, of the spectators too, are taken to be faster than the step.", "known_errors": ["Against 15 barriers of small molecules on Ru, Rh, Ir and NiAl, derived from measurements (three are those of functionals that match molecular beams, one of them RPBE), the mean absolute error was 0.41 eV (46% of the mean size) in rev-vdW-DF2, 0.50 (55%) in r²SCAN+rVV10, 0.35 (39%) in optB88-vdW and 0.16 (18%) in RPBE. On average rev-vdW-DF2 put the 7 from the gas 0.56 eV (77%) too low, the 5 splittings on the surface 0.29 eV (31%) too low and the 3 recombinations 0.28 eV (22%) too high. In rev-vdW-DF2, 29 differences between them of over 0.2 eV (0.87 on average) were 58% off, and 86% had the right sign. So rev-vdW-DF2 missed our pass mark (0.2 eV and 25%, with differences under 50% off and 85% right in sign). RPBE met it. Trends between faces are barely tested. No measured case had a halogen, a precursor or a large ligand, or was on Mo or a silicide.", "In all 26 whole reactions that were checked against tabulated enthalpies (of metal halides, carbonyls and RuO₄), all four methods put the way from the gaseous precursor to the film too far uphill, by a mean 1.6 to 1.9 eV a molecule (47% to 57% of the mean size). Their spread doesn't show this error, and how it's shared among the steps is unknown.", "That check is of clean faces. Among spectators only two values were checked, water's binding among O on Ru and CO's barrier to burning among O on Rh (with 0.44 of a layer, against the measured 0.5), and the mean absolute error was 0.18 eV (20% of the mean size) in rev-vdW-DF2, 0.33 (37%) in r²SCAN+rVV10, 0.18 (21%) in optB88-vdW and 0.27 (30%) in RPBE. These are too few for a pass.", "A lower arrangement may exist. A fragment that is no step's reactant has seldom had such a start.", "Of 161 random states and tops on covered faces, a search twice as long from another seed found one lower by over 0.1 eV for 29 (18%), by 1.12 eV at most, and only a higher one for 25. It found one for 1 of the 2 that had none.", "In 14 random cases with no spin in the narrower cells, VASP's r²SCAN+rVV10 gave the saddles' heights over their two ends within 0.008 eV of this program's on average (1.0% of their mean size), and 0.04 eV at worst."], "outcome": "The top is a saddle that was converged on DFT's forces, with a negative curvature along its mode. DFT relaxations from its two sides gave the structures before and after it. Those could stop at 0.05 eV/Å, so either may be a shelf and no true minimum.", "top_above_the_reactants_eV": {"covered": {"rev-vdW-DF2": 0.56, "r²SCAN+rVV10": 0.57, "optB88-vdW": 0.58, "RPBE": 0.55, "range": "0.03 eV, 5% of their mean size (0.02 eV without RPBE)"}, "clean": {"rev-vdW-DF2": 0.61, "r²SCAN+rVV10": 0.67, "optB88-vdW": 0.6, "RPBE": 0.44}}, "top_above_the_free_molecule_eV": {"covered": {"rev-vdW-DF2": -1.79, "r²SCAN+rVV10": -2.12, "optB88-vdW": -1.83, "RPBE": -0.27, "range": "1.85 eV, 123% of their mean size (0.33 eV without RPBE)", "signs": "agree"}, "clean": {"rev-vdW-DF2": -2.33, "r²SCAN+rVV10": -2.6, "optB88-vdW": -2.27, "RPBE": -0.9}}, "rise_of_the_top_from_the_clean_face_eV": {"rev-vdW-DF2": 0.54, "r²SCAN+rVV10": 0.48, "optB88-vdW": 0.44, "RPBE": 0.63, "range": "0.19 eV, 36% of their mean size (0.10 eV without RPBE)", "signs": "agree"}, "entrance": "PET-MAD pressed the molecule through the layer onto the slab and lifted it off in several ways, and DFT relaxed only the highest point of the lowest one or two, with the height of its centre held and springs that keep its bonds from stretching far, which can raise it. A point whose layer then moved by over 0.8 Å is passed over, so the easiest way in may be lower. It lay 2.5 Å from the slab, and at -0.73 eV against the free molecule in rev-vdW-DF2. So no clear barrier over the gas was seen, but the potential may hide one further in. In rev-vdW-DF2 it takes 0.5 eV/Å to hold it there, so it's on a steep slope, and the top lies elsewhere. The layer moved by up to 0.3 Å in that relaxation, so a point further in may lie higher.", "rates": {"about": "By transition-state theory, at kT/h over the highest in free energy of the top and the two sides, with no tunnelling, diffusion or count of equivalent paths. Where two fragments meet, a constant is per site, and is to be multiplied by both coverages. The adsorbate's atoms vibrate harmonically on a rigid slab, with imaginary modes and those under 50 cm⁻¹ raised to that, which understates the entropy of what is loosely bound. They leave out the layer's own vibrations and the entropy of its arrangements. The products apart have no energy here, so no rise to them is counted.", "°C": [200, 300, 400], "forward": {"rev-vdW-DF2_zero_point_change_to_the_top_eV": -0.03, "rev-vdW-DF2_prefactor_over_the_top_at_300_°C_per_s": "1.2e+13", "log10_rate_constant_per_s": {"rev-vdW-DF2": [7.4, 8.4, 9.1], "r²SCAN+rVV10": [7.2, 8.3, 9.0], "optB88-vdW": [7.1, 8.2, 9.0], "RPBE": [7.5, 8.5, 9.2], "range": [0.4, 0.3, 0.2], "range_without_RPBE": [0.3, 0.2, 0.1]}}, "from_the_gas": {"about": "Of an ideal gas that is trapped at every collision, and then either leaves or takes this step, on 15 sites a nm². It assumes a free way to where the path begins, which may be a ready hole in the layer, so the real chance may be orders of magnitude lower.", "collisions_per_site_and_s_at_10_Pa": [6500.0, 5900.0, 5500.0], "log10_chance_per_collision_if_the_way_in_is_free": {"rev-vdW-DF2": [0.0, 0.0, 0.0], "r²SCAN+rVV10": [0.0, 0.0, 0.0], "optB88-vdW": [0.0, 0.0, 0.0], "RPBE": [-1.8, -2.2, -2.4], "range": [1.8, 2.2, 2.4], "range_without_RPBE": [0.0, 0.0, 0.0]}}}, "in_rev-vdW-DF2": {"apart": {"NiCp(NO)*": "Ni to 3 Ni and 1 Si; C to 1 Ni (×2); N to 1 Ni; Ni to a spectator's H"}, "along_the_path": {"before": {"eV_against_the_top_on_the_structures_mesh": -0.58, "parting_Ni1–N12_Å": 1.84, "bonded": "Ni to 3 Ni and 1 Si; C to 1 Ni (×2); N to 1 Ni; Ni to a spectator's H"}, "top": {"eV_against_the_top_on_the_structures_mesh": 0.0, "parting_Ni1–N12_Å": 3.19, "bonded": "Ni to 2 Ni and 1 Si; C to 1 Ni (×2); N to 1 Ni; Ni to a spectator's H"}, "after": {"eV_against_the_top_on_the_structures_mesh": -0.16, "parting_Ni1–N12_Å": 4.0, "bonded": "Ni to 3 Ni and 2 Si; C to 1 Ni (×3); N to 1 Ni; Ni to a spectator's H"}}, "at_the_top": {"bonds_to_the_slab_Å": {"Ni1–Si(s)": [2.21], "Ni1–Ni(s)": [2.37, 2.51], "C8–Ni(s)": [2.13], "C10–Ni(s)": [2.09], "N12–Ni(s)": [1.67]}, "own_bonds_Å": {"Ni1–C2": 2.04, "Ni1–C4": 2.03, "C2–C4": 1.43, "C4–C6": 1.45, "C6–C8": 1.42, "C2–C10": 1.46, "C8–C10": 1.47, "N12–O13": 1.17}, "bader_charge_e": -0.35, "bader_charges_e": {"Ni1": 0.17, "C2": -0.12, "C4": -0.12, "C6": -0.08, "C8": -0.13, "C10": -0.12, "N12": 0.11, "O13": -0.38}, "work_function_eV": {"the_layer_alone": 5.42, "with_it": 4.58}, "wavenumbers_cm-1": "45i 44 59 82 112 120 182 226 245 275 305 327 395 468 579 594 741 742 766 772 786 842 855 939 967 1014 1029 1057 1227 1271 1311 1350 1398 1761 3062 3079 3096 3110 3128", "to_the_nearest_spectators_Å": ["Ni1–H(l) 1.60", "H9–H(l) 2.42", "H11–H(l) 2.61"], "structure_Å": "Ni1 0.00 0.00 1.01; C2 -0.50 1.39 2.42; H3 0.41 1.94 2.68; C4 -0.85 0.08 2.86; H5 -0.27 -0.55 3.53; C6 -2.25 -0.13 2.54; H7 -2.84 -0.98 2.89; C8 -2.77 1.04 1.94; H9 -3.82 1.35 1.99; C10 -1.66 2.00 1.78; H11 -1.84 3.07 1.80; N12 -0.54 -3.04 1.80; O13 -0.92 -3.35 2.86; Si(s) -0.85 -0.60 -0.94; Ni(s) -1.34 1.69 -0.26; Ni(s) 1.46 -0.97 -0.58; Ni(s) -2.97 -0.19 0.22; Ni(s) -0.39 -2.84 0.14; H(l) 1.44 -0.69 1.01; H(l) -4.78 3.32 0.95; H(l) -3.17 5.03 0.71"}}, "doubts": ["Some of these results are doubtful; see the notes after them."], "notes_on_the_results": {"doubts": ["NiCp(NO)* on the clean face has a ring that lies on the slab, and holds its Ni by only one carbon, so it's well on the way to splitting."]}, "run_times": ["a search for a fragment's layers with the learned potential PET-MAD (97 atoms): 1,831 s on 16 vCPUs (AMD EPYC).", "anneals by molecular dynamics, and relaxations with a learned potential, and not DFT (80 atoms): 147 s on one shared H100.", "relaxations with a learned potential, and not DFT (80 atoms): 1 s on one shared H100.", "rev-vdW-DF2 relaxation of a slab in our DFT code, 5 runs (80 atoms): 53 to 107 s each on 16 vCPUs (AMD EPYC, Intel Xeon).", "rev-vdW-DF2 single point on a slab in our DFT code, with a search for lower electronic states, 3 runs (80 to 93 atoms): 20 to 403 s each on 16 vCPUs (AMD EPYC, Intel Xeon).", "a search for a fragment's poses with the learned potential PET-MAD (85 atoms): 647 s on 16 vCPUs (AMD EPYC).", "a search for a step's saddles with the learned potential PET-MAD, 2 runs (85 to 93 atoms): 1,114 to 2,289 s each on 16 vCPUs (AMD EPYC).", "a search for a fragment's poses among spectators with the learned potential PET-MAD (93 atoms): 1,185 s on 16 vCPUs (Intel Xeon).", "rev-vdW-DF2 search for a saddle and its ends in our DFT code, with the learned potential PET-MAD choosing the steps (93 atoms): 2,394 s on 16 vCPUs (AMD EPYC).", "r²SCAN+rVV10 single point on a slab in our DFT code, with a search for lower electronic states, 2 runs (80 to 93 atoms): 158 to 309 s each on 16 vCPUs (AMD EPYC, Intel Xeon).", "optB88-vdW single point on a slab in our DFT code, with a search for lower electronic states, 2 runs (80 to 93 atoms): 33 to 111 s each on 16 vCPUs (AMD EPYC, Intel Xeon).", "RPBE single point on a slab in our DFT code, with a search for lower electronic states, 2 runs (80 to 93 atoms): 46 to 57 s each on 16 vCPUs (AMD EPYC, Intel Xeon).", "rev-vdW-DF2 force constants of an adsorbate by finite differences in our DFT code, 3 runs (93 atoms): 484 to 722 s each on 16 vCPUs (Intel Xeon)."]}